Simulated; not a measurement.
{"step": "chd* → cyclo[CH2CHCHCHCHCH]* + H*", "covered_by": "H*, 12 in the cell, or 10.7 a nm²", "abbreviations": {"chd": "1,3-cyclohexadiene, C6H8"}, "face": "Mo(110)", "about": "Part of a network of reactions for the thermal atomic layer deposition of Mo on itself. The slab was cut from the crystal at rev-vdW-DF2's lattice (a = 3.149 Å), and is 6.7 Å thick, with its lowest 50% of atoms held. In rev-vdW-DF2's tests of this slab with Cl, CO and an adatom, a finer k-mesh than the energies' moved an energy of adsorption by up to 0.03 eV (1.5%), a wider cell (where the site was the same) by 0.02 eV (0.8%), and more held layers by 0.02 eV (0.9%), where the percentages are of those energies' mean size. ", "method": "Plane-wave PAW DFT in our DFT code. rev-vdW-DF2 made the structures and vibrations, from starts that learned potentials proposed, and r²SCAN+rVV10, optB88-vdW and RPBE are single points on those structures. optB88-vdW is close kin to rev-vdW-DF2, so their agreement shows little. RPBE has no dispersion, so it binds large fragments too weakly, to the slab and to each other. A star marks what is adsorbed. Energies are electronic, with no zero-point energy unless they say so. PET-MAD ran with D3 dispersion. The slab is Mo64, with its lowest 32 atoms held, in a cell of 1.12 nm² by 25 Å, with a dipole correction. Its k-mesh is 2×2 shifted for structures and 3×3 for energies, which are extrapolated from a Gaussian smearing of 0.2 eV. Each energy had a search for lower electronic states. rev-vdW-DF2's also tested for a magnet, and the other methods have spin only where it found one. In a bond or a structure the slab's atoms are marked (s) and the layer's (l), and z is from the slab's highest atom under the layer alone. Atoms count as bonded within 1.22 times the sum of their covalent radii plus 0.1 Å, and hollows of different stacking aren't told apart. Wavenumbers are with the slab held still, so by the reduced mass the stretch of a bond to one of its atoms is too low, by up to about half where that atom is much the lighter. The layer is held still too, so the stretch of a heavy atom's bond to one of its light atoms can be several times too low. The layer's copies are spectators, and whatever the equation names is added to them. Every structure has that same count, which stay whole on the slab but are arranged anew, and its energy is taken against the layer alone, as its own search arranged it, which needn't be the lowest way. What is added can squeeze the spectators into the rest of a small cell, which can cost more than on a wide face at this coverage. Only a metal atom that is added, bare or in a complex, may bond to spectators, and not if one of its ligands is their like. Any other bond to one counts as another species, and so as another step. Whether such a layer would form, or last at a process's temperature, isn't tested here. Each reactant and product is at its lowest found, in a cell of its own with the whole layer.", "the_layer_alone_in_rev-vdW-DF2": {"copies_by_their_bonds": {"H to 3 Mo": 12}}, "search": "The learned potential PET-MAD began 18 scans and 40 guesses with the bonds half made, tried tops in 64 further arrangements of the spectators, and refined the lowest. DFT tried 3 of its lowest paths, and a lower one may exist. Moves between sites, of the spectators too, are taken to be faster than the step.", "known_errors": ["Against 15 barriers of small molecules on Ru, Rh, Ir and NiAl, derived from measurements (three are those of functionals that match molecular beams, one of them RPBE), the mean absolute error was 0.41 eV (46% of the mean size) in rev-vdW-DF2, 0.50 (55%) in r²SCAN+rVV10, 0.35 (39%) in optB88-vdW and 0.16 (18%) in RPBE. On average rev-vdW-DF2 put the 7 from the gas 0.56 eV (77%) too low, the 5 splittings on the surface 0.29 eV (31%) too low and the 3 recombinations 0.28 eV (22%) too high. In rev-vdW-DF2, 29 differences between them of over 0.2 eV (0.87 on average) were 58% off, and 86% had the right sign. So rev-vdW-DF2 missed our pass mark (0.2 eV and 25%, with differences under 50% off and 85% right in sign). RPBE met it. Trends between faces are barely tested. No measured case had a halogen, a precursor or a large ligand, or was on Mo or a silicide.", "That check is of clean faces. Among spectators only two values were checked, water's binding among O on Ru and CO's barrier to burning among O on Rh (with 0.44 of a layer, against the measured 0.5), and the mean absolute error was 0.18 eV (20% of the mean size) in rev-vdW-DF2, 0.33 (37%) in r²SCAN+rVV10, 0.18 (21%) in optB88-vdW and 0.27 (30%) in RPBE. These are too few for a pass.", "A lower arrangement may exist. A fragment that is no step's reactant has seldom had such a start.", "Of 161 random states and tops on covered faces, a search twice as long from another seed found one lower by over 0.1 eV for 29 (18%), by 1.12 eV at most, and only a higher one for 25. It found one for 1 of the 2 that had none.", "In 14 random cases with no spin in the narrower cells, VASP's r²SCAN+rVV10 gave the saddles' heights over their two ends within 0.008 eV of this program's on average (1.0% of their mean size), and 0.04 eV at worst."], "outcome": "The top is a saddle that was converged on DFT's forces, with a negative curvature along its mode. DFT relaxations from its two sides gave the structures before and after it. Those could stop at 0.05 eV/Å, so either may be a shelf and no true minimum.", "top_above_the_reactants_eV": {"covered": {"rev-vdW-DF2": 0.19, "r²SCAN+rVV10": 0.22, "optB88-vdW": 0.24, "RPBE": 0.27, "range": "0.08 eV, 35% of their mean size (0.05 eV without RPBE)"}, "clean": {"rev-vdW-DF2": 0.24, "r²SCAN+rVV10": 0.27, "optB88-vdW": 0.27, "RPBE": 0.29}}, "top_above_the_free_molecule_eV": {"covered": {"rev-vdW-DF2": -2.13, "r²SCAN+rVV10": -2.44, "optB88-vdW": -1.88, "RPBE": -0.3, "range": "2.14 eV, 127% of their mean size (0.56 eV without RPBE)", "signs": "agree"}, "clean": {"rev-vdW-DF2": -2.43, "r²SCAN+rVV10": -2.77, "optB88-vdW": -2.18, "RPBE": -0.71}}, "rise_of_the_top_from_the_clean_face_eV": {"rev-vdW-DF2": 0.31, "r²SCAN+rVV10": 0.33, "optB88-vdW": 0.3, "RPBE": 0.42, "range": "0.12 eV, 35% of their mean size (0.03 eV without RPBE)", "signs": "agree"}, "rates": {"about": "By transition-state theory, at kT/h over the highest in free energy of the top and the two sides, with no tunnelling, diffusion or count of equivalent paths. Where two fragments meet, a constant is per site, and is to be multiplied by both coverages. The adsorbate's atoms vibrate harmonically on a rigid slab, with imaginary modes and those under 50 cm⁻¹ raised to that, which understates the entropy of what is loosely bound. They leave out the layer's own vibrations and the entropy of its arrangements. The products apart have no energy here, so no rise to them is counted.", "°C": [200, 300, 400], "forward": {"rev-vdW-DF2_zero_point_change_to_the_top_eV": -0.13, "rev-vdW-DF2_prefactor_over_the_top_at_300_°C_per_s": "4.6e+12", "log10_rate_constant_per_s": {"rev-vdW-DF2": [11.9, 12.1, 12.2], "r²SCAN+rVV10": [11.6, 11.9, 12.0], "optB88-vdW": [11.4, 11.7, 11.9], "RPBE": [11.1, 11.5, 11.7], "range": [0.8, 0.6, 0.5], "range_without_RPBE": [0.5, 0.4, 0.3]}}, "from_the_gas": {"about": "Of an ideal gas that is trapped at every collision, and then either leaves or takes this step, on 15 sites a nm². It assumes a free way to where the path begins, which may be a ready hole in the layer, so the real chance may be orders of magnitude lower.", "collisions_per_site_and_s_at_10_Pa": [9000.0, 8200.0, 7600.0], "log10_chance_per_collision_if_the_way_in_is_free": {"rev-vdW-DF2": [0.0, 0.0, 0.0], "r²SCAN+rVV10": [0.0, 0.0, 0.0], "optB88-vdW": [0.0, 0.0, 0.0], "RPBE": [-0.9, -1.6, -2.1], "range": [0.9, 1.6, 2.1], "range_without_RPBE": [0.0, 0.0, 0.0]}}}, "in_rev-vdW-DF2": {"apart": {"chd*": "C to 1 Mo (×2); C to 2 Mo; H to 1 Mo; C to 3 Mo", "H*": "H to 3 Mo"}, "along_the_path": {"before": {"eV_against_the_top_on_the_structures_mesh": -0.2, "parting_C7–H9_Å": 1.14, "bonded": "C to 1 Mo (×2); C to 3 Mo; H to 1 Mo; C to 2 Mo"}, "top": {"eV_against_the_top_on_the_structures_mesh": 0.0, "parting_C7–H9_Å": 1.49, "bonded": "C to 1 Mo (×2); C to 2 Mo (×3); H to 1 Mo"}, "after": {"eV_against_the_top_on_the_structures_mesh": -0.4, "parting_C7–H9_Å": 2.28, "bonded": "C to 1 Mo (×2); C to 2 Mo (×3); H to 3 Mo"}}, "at_the_top": {"bonds_to_the_slab_Å": {"C1–Mo(s)": [2.18], "C3–Mo(s)": [2.26, 2.69], "C5–Mo(s)": [2.46, 2.69], "C7–Mo(s)": [2.43], "H9–Mo(s)": [1.81], "C13–Mo(s)": [2.44, 2.54]}, "own_bonds_Å": {"C1–C3": 1.44, "C3–C5": 1.48, "C5–C7": 1.46, "C7–C10": 1.52, "C1–C13": 1.48, "C10–C13": 1.54}, "bader_charge_e": -1.02, "bader_charges_e": {"C1": -0.21, "C3": -0.23, "C5": -0.24, "C7": -0.1, "C10": 0.06, "C13": -0.29}, "work_function_eV": {"the_layer_alone": 4.84, "with_it": 4.02}, "wavenumbers_cm-1": "839i 113 118 178 249 289 314 372 456 495 523 577 684 737 770 792 821 857 882 911 943 997 1025 1040 1054 1095 1154 1191 1246 1302 1308 1322 1345 1425 1696 2881 2926 2937 2944 2950 2980 3031", "to_the_nearest_spectators_Å": ["H4–H(l) 2.29", "H9–H(l) 2.39", "H6–H(l) 2.40"], "structure_Å": "C1 0.00 0.00 2.11; H2 1.03 -0.04 2.50; C3 -0.79 -1.20 2.03; H4 -0.33 -2.16 2.33; C5 -2.26 -1.13 2.03; H6 -2.76 -2.08 2.29; C7 -2.96 0.08 2.47; H8 -3.86 -0.10 3.07; H9 -3.56 1.01 1.47; C10 -2.04 1.19 2.96; H11 -2.57 2.15 2.97; H12 -1.74 0.96 4.00; C13 -0.78 1.26 2.08; H14 -0.15 2.12 2.33; Mo(s) -0.71 -0.11 0.05; Mo(s) 0.12 -2.69 -0.02; Mo(s) -3.46 -0.18 0.10; Mo(s) -2.61 -2.77 -0.07; Mo(s) -1.67 2.39 -0.01; H(l) -1.31 -3.73 0.97; H(l) -5.87 1.50 1.09; H(l) -4.11 -3.67 1.10"}}, "doubts": ["The barrier to getting through the layer from the gas has no estimate here, and may be what limits this step."], "run_times": ["a search for a fragment's layers with the learned potential PET-MAD (90 atoms): 822 s on 16 vCPUs (AMD EPYC).", "anneals by molecular dynamics, and relaxations with a learned potential, and not DFT (76 atoms): 95 s on one shared H100.", "relaxations with a learned potential, and not DFT (76 atoms): 1 s on one shared H100.", "rev-vdW-DF2 relaxation of a slab in our DFT code, 4 runs (76 atoms): 32 to 35 s each on 16 vCPUs (AMD EPYC).", "rev-vdW-DF2 single point on a slab in our DFT code, with a search for lower electronic states, 4 runs (76 to 90 atoms): 19 to 752 s each on 16 vCPUs (AMD EPYC, Intel Xeon).", "a search for a fragment's poses with the learned potential PET-MAD (78 atoms): 209 s on 16 vCPUs (AMD EPYC).", "a search for a step's saddles with the learned potential PET-MAD, 2 runs (78 to 90 atoms): 297 to 1,070 s each on 16 vCPUs (AMD EPYC, Intel Xeon).", "a search for a fragment's poses among spectators with the learned potential PET-MAD (90 atoms): 320 s on 16 vCPUs (AMD EPYC).", "rev-vdW-DF2 search for a saddle and its ends in our DFT code, with the learned potential PET-MAD choosing the steps (90 atoms): 754 s on 16 vCPUs (Intel Xeon).", "r²SCAN+rVV10 single point on a slab in our DFT code, with a search for lower electronic states, 2 runs (76 to 90 atoms): 164 to 230 s each on 16 vCPUs (AMD EPYC).", "optB88-vdW single point on a slab in our DFT code, with a search for lower electronic states, 2 runs (76 to 90 atoms): 36 to 85 s each on 16 vCPUs (AMD EPYC, Intel Xeon).", "RPBE single point on a slab in our DFT code, with a search for lower electronic states, 2 runs (76 to 90 atoms): 33 to 98 s each on 16 vCPUs (AMD EPYC, Intel Xeon).", "rev-vdW-DF2 force constants of an adsorbate by finite differences in our DFT code, 3 runs (90 atoms): 461 to 870 s each on 16 vCPUs (AMD EPYC, Intel Xeon)."]}